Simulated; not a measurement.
{"series": "The intrinsic stacking fault on (1 1 1) in diamond-cubic Si, by normal strain", "what_changes": "the normal strain", "about": "These values are gathered from the members' own records, and the series may have further members that aren't given here. A pair of members is compared in the methods that have both. The methods disagree on it if two put it in opposite orders, each by more than any stated margin, and it's otherwise too close to tell if one is within that margin. Signs are counted likewise. A percentage is null where the mean size is within the margin. Agreement between methods doesn't show that they're right.", "quantities": [{"quantity": "the fault's energy, in mJ/m²", "methods_and_checks": [{"for": ["−3% of normal strain", "+3% of normal strain"], "about": "r²SCAN relaxed a member in the DFT code, with plane waves and PAW, and any other functional is a single point on that structure, scaled to its own volume but for HSE06 and TASK. The strain lies along the normal, with the plane's lattice held. Every functional's energy is at r²SCAN's constant normal stress, and counts the work done against that, which is most of the strain's effect, so their agreement on it says little. Against measured intrinsic, I2 and single Shockley faults in 20 semiconductors, the median error was 10% (6 mJ/m²) in r²SCAN, 11% in HSE06, 18% in PBEsol and 29% in LDA. r²SCAN missed by a factor of 1.7 to 4.6 in ZnO, where it was low, and in GaN, InN, BeO, ZnS and ZnSe, where it was high. Other stackings' energies weren't checked. The effect of strain or of carriers hasn't been checked against measurements."}, {"for": ["none"], "about": "r²SCAN relaxed a member in the DFT code, with plane waves and PAW, and any other functional is a single point on that structure, scaled to its own volume but for HSE06 and TASK. Against measured intrinsic, I2 and single Shockley faults in 20 semiconductors, the median error was 10% (6 mJ/m²) in r²SCAN, 11% in HSE06, 18% in PBEsol and 29% in LDA. r²SCAN missed by a factor of 1.7 to 4.6 in ZnO, where it was low, and in GaN, InN, BeO, ZnS and ZnSe, where it was high. Other stackings' energies weren't checked."}], "members": [{"member": "−3% of normal strain", "r2SCAN": 86.8, "HSE06": 81.9, "PBEsol": 62.3, "LDA": 64.8}, {"member": "none", "r2SCAN": 54.6, "HSE06": 52.7, "PBEsol": 34.5, "LDA": 36.2}, {"member": "+3% of normal strain", "r2SCAN": 33.6, "HSE06": 33.9, "PBEsol": 17.9, "LDA": 18.8}], "agreement": {"margin": 2.0, "all methods": {"on_each_member's_sign": {"agree": 3, "disagree": 0}, "on_each_pair's_order": {"agree": 3, "disagree": 0}}, "HSE06 against r2SCAN": {"on_each_member's_sign": {"agree": 3, "disagree": 0}, "on_each_pair's_order": {"agree": 3, "disagree": 0}, "mean_difference": -2.17, "mean_absolute_difference_as_percent_of_the_mean_size": 4.1, "mean_absolute_difference_in_changes_between_members_as_percent_of_their_mean_size": 9.8}, "PBEsol against r2SCAN": {"on_each_member's_sign": {"agree": 3, "disagree": 0}, "on_each_pair's_order": {"agree": 3, "disagree": 0}, "mean_difference": -20.1, "mean_absolute_difference_as_percent_of_the_mean_size": 34.5, "mean_absolute_difference_in_changes_between_members_as_percent_of_their_mean_size": 16.5}, "LDA against r2SCAN": {"on_each_member's_sign": {"agree": 3, "disagree": 0}, "on_each_pair's_order": {"agree": 3, "disagree": 0}, "mean_difference": -18.4, "mean_absolute_difference_as_percent_of_the_mean_size": 31.5, "mean_absolute_difference_in_changes_between_members_as_percent_of_their_mean_size": 13.5}}}, {"quantity": "the narrowing of the gap in the repeated cell, in eV", "methods_and_checks": [{"for": ["−3% of normal strain", "+3% of normal strain"], "about": "Repeating the fault confines an edge that it doesn't bind, which lessens a narrowing or makes it negative. A lone fault has no such part. r²SCAN relaxed a member in the DFT code, with plane waves and PAW, and any other functional is a single point on that structure, scaled to its own volume but for HSE06 and TASK. Against 12 measured falls of an exciton's energy at stacking faults, HSE06's narrowing had a median error of 23% (0.03 eV). It was within 15% for six of seven faults in 4H-SiC and 78% too large for the (4,1) fault, and 31 to 52% too small in GaN, ZnO and GaAs. Other boundaries' levels weren't checked. Cells half as long again moved five narrowings by 0.02 eV (14%) on average, and more than doubled 3C-SiC's, which is polar. The effect of strain or of carriers hasn't been checked against measurements."}, {"for": ["none"], "about": "Repeating the fault confines an edge that it doesn't bind, which lessens a narrowing or makes it negative. A lone fault has no such part. r²SCAN relaxed a member in the DFT code, with plane waves and PAW, and any other functional is a single point on that structure, scaled to its own volume but for HSE06 and TASK. Against 12 measured falls of an exciton's energy at stacking faults, HSE06's narrowing had a median error of 23% (0.03 eV). It was within 15% for six of seven faults in 4H-SiC and 78% too large for the (4,1) fault, and 31 to 52% too small in GaN, ZnO and GaAs. Other boundaries' levels weren't checked. Cells half as long again moved five narrowings by 0.02 eV (14%) on average, and more than doubled 3C-SiC's, which is polar."}], "members": [{"member": "−3% of normal strain", "HSE06": -0.003, "r2SCAN": 0.0, "TASK": -0.022}, {"member": "none", "HSE06": 0.04, "r2SCAN": 0.038, "TASK": 0.028}, {"member": "+3% of normal strain", "HSE06": 0.022, "r2SCAN": 0.018, "TASK": 0.01}], "agreement": {"margin": 0.01, "all methods": {"on_each_member's_sign": {"agree": 1, "disagree": 0, "too_close_to_tell": 2}, "on_each_pair's_order": {"agree": 3, "disagree": 0}}, "r2SCAN against HSE06": {"on_each_member's_sign": {"agree": 2, "disagree": 0, "too_close_to_tell": 1}, "on_each_pair's_order": {"agree": 3, "disagree": 0}, "mean_difference": -0.001, "mean_absolute_difference_as_percent_of_the_mean_size": 13.8, "mean_absolute_difference_in_changes_between_members_as_percent_of_their_mean_size": 16.3}, "TASK against HSE06": {"on_each_member's_sign": {"agree": 1, "disagree": 0, "too_close_to_tell": 2}, "on_each_pair's_order": {"agree": 3, "disagree": 0}, "mean_difference": -0.0143, "mean_absolute_difference_as_percent_of_the_mean_size": 66.2, "mean_absolute_difference_in_changes_between_members_as_percent_of_their_mean_size": 16.3}}}]}